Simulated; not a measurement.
{"formula": "ZnGeN2", "space_group": "Pna2_1", "property": "relaxed structure and ground state", "method": {"name": "BLYP", "program": "dft", "in_general": "The crystal is relaxed with density functional theory in a plane-wave PAW code, using BLYP, a GGA functional, with spin. DFT starts from a learned potential's guess (PET-MAD or PET-OMat) where that lies near the starting structure, and from the starting structure too where the guess goes far. A few collinear magnetic orders are tried wherever a moment survives, and the relaxation keeps the starting symmetry unless such an order lowers it. All this is at 0 K, for perfectly ordered crystals, without zero-point energy, spin–orbit coupling, a Hubbard U or long-range dispersion forces."}, "values": {"volume_Å3_per_atom": 12.15, "density_g_per_cm3": 5.67, "formation_energy_eV_per_atom": -0.064, "band_gap_eV": 1.51, "least_direct_gap_eV": 1.51, "magnetic_order": "none"}, "structure": {"cell": {"a": 5.575, "b": 6.567, "c": 5.311}, "sites": [["Zn", "4a", 0.0846, 0.1249, 0], ["Ge", "4a", 0.0761, 0.6255, 0.0008], ["N", "4a", 0.066, 0.6099, 0.3593], ["N", "4a", 0.0986, 0.1403, 0.3931]], "relaxed_in": "BLYP", "starting_structure": "a measured one from the Crystallography Open Database", "before_relaxation": {"space_group": "Pna2_1", "cell": {"a": 5.454, "b": 6.441, "c": 5.194}, "sites": [["Zn", "4a", 0.083, 0.12, 0], ["Ge", "4a", 0.083, 0.625, 0], ["N", "4a", 0.07, 0.615, 0.365], ["N", "4a", 0.095, 0.14, 0.385]]}}, "measured": ["Measured at an unlisted temperature: a = 5.454 Å, b = 6.441 Å and c = 5.194 Å (Wintenberger et al., Materials Research Bulletin 8, 1049, 1973; COD 1528213). The relaxed volume is 6.6% larger. In the measured cell, the relaxed fractional coordinates put every atom within 0.06 Å of its measured place."], "notes_on_the_results": {"notes": ["Relaxed ZnGeN₂: space group Pna2_1, 16 atoms in the primitive cell, 12.15 Å³ per atom, 5.67 g/cm³", "Neighbours: Zn has 4 N (1 at 2.07, 2 at 2.09 and 1 at 2.10 Å) [ZnN₄ tetrahedron, angles 107 to 114°]. Ge has 4 N (1 at 1.89, 1 at 1.90 and 2 at 1.91 Å) [GeN₄ tetrahedron]. N1 has 2 Ge at 1.89 and 1.91 Å and 2 Zn at 2.07 and 2.09 Å. N2 has 2 Ge at 1.90 and 1.91 Å and 2 Zn at 2.09 and 2.10 Å. The shortest Zn–Ge distance is 3.20 Å, Ge–Ge 3.23 Å and Zn–Zn 3.24 Å.", "Formation energy: −0.064 eV per atom, from hcp Zn (space group P6_3/mmc), Ge (space group Fd-3m) and N₂ molecules.", "Magnetism: no moments survive from a start with parallel spins.", "Band gap (BLYP): 1.51 eV, direct, at Γ."]}, "run_times": {"this_calculation": ["BLYP single point, 2 runs (16 atoms): 10 s (54 k-points, spin-polarised) and 15 s (200 k-points) on 4 vCPUs (AMD EPYC).", "BLYP relaxation (16 atoms, 54 k-points, 6 steps): 11 s on 4 vCPUs (AMD EPYC).", "BLYP single point with band energies, 2 runs (16 atoms, 48 k-points): 7 s (bands at 4 k-points) and 14 s (bands at 63 k-points) on 4 vCPUs (AMD EPYC).", "Together these used 3.8 vCPU-minutes."]}}